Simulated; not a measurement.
{"formula": "InSn2VCl8", "space_group": "P-1", "property": "band gap", "method": {"name": "HSE06, without phonons or spin–orbit coupling, but for the values that name the coupling", "program": "dft", "known_error": "In our tests on 44 magnetic insulators of 3d metals, HSE06 missed the measured gap, mostly an edge of absorption, by 0.7 eV on average, and was usually too wide."}, "notes": ["The least direct gap is taken within one spin.", "HSE06's band edges were sought on its k-mesh, at points where the ground state's bands lie at or near their edges, and where its own levels pointed to a narrower gap. So a place that symmetry doesn't fix is usually taken from those bands, and is only rough.", "HSE06 can hold up moments and open a false gap in a compound that is really a metal, as many with one d electron or a mixed valence are.", "That is with the moments along c, and is only an estimate, since a magnet's band edges may be other states in the two methods.", "Coordinates of k are in the reciprocal axes of the conventional cell.", "The remaining notes are on the crystal's structure and ground state.", "r²SCAN+U+rVV10 can choose the wrong magnetic order, or give one to a crystal that really has none."], "caution": "The crystal's structure or ground state is in some doubt; see the notes after the results.", "structure": {"cell": {"a": 6.35, "b": 6.502, "c": 8.199, "alpha": 88.88, "beta": 71.71, "gamma": 96.58}, "sites": [["In", "1a", 0, 0, 0], ["Sn", "2i", 0.3661, 0.4513, 0.2694], ["V", "1b", 0, 0, 0.5], ["Cl", "2i", 0.1, 0.7044, 0.6148], ["Cl", "2i", 0.2115, 0.2109, 0.6365], ["Cl", "2i", 0.2508, 0.5595, 0.0048], ["Cl", "2i", 0.3324, 0.042, 0.2377]], "relaxed_in": "r²SCAN+U+rVV10 (U = 1 eV on V)", "starting_structure": "a calculated one from the Alexandria database"}, "values": {"band_gap_eV": 2.18, "gap_type": "indirect", "valence_top_at": "near k = (−0.31, 0.22, 0.14)", "conduction_bottom_at": "zone-boundary point k = (0, 0, 0.5)", "least_direct_gap_eV": 2.24, "least_direct_gap_at": "zone-boundary point k = (0.5, 0, 0)", "band_gap_with_spin_orbit_eV": 2.18, "sizes_of_the_largest_moments_within_atomic_spheres_μB": {"V": 1.74}}, "ground_state": {"method": "r²SCAN+U+rVV10", "program": "dft", "energy_above_hull_meV_per_atom": 86, "band_gap_eV": 1.15, "band_gap_with_spin_orbit_eV": 1.15, "magnetic_order": "ferromagnetic", "kind_of_order_is_decided_in_this_method": false}, "notes_on_the_results": {"notes": ["Both edges belong to the majority spin.", "Spin–orbit coupling doesn't change the gap in r²SCAN+U+rVV10 on this structure, and so is taken not to change HSE06's.", "The remaining notes are on the crystal's structure and ground state.", "The crystal's relaxation moved far from the starting structure.", "The magnetic order is undecided, since the lowest states are too close to rank with confidence.", "The gap depends on the order: in r²SCAN+U+rVV10 and on the same k-points, another state, with opposed spins and no net moment, has a gap that is 0.10 eV wider."]}, "run_times": {"this_property": ["HSE06 single point with band energies (12 atoms, 24 k-points, bands at 6 k-points, spin-polarised): 55 s on 16 vCPUs (Intel Xeon)."]}}